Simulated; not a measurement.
{"formula": "InZrTaO6", "space_group": "P-31c", "property": "relaxed structure and formation energy", "method": {"name": "r²SCAN", "program": "dft", "known_error": "On oxides and halides in our tests, it missed measured formation enthalpies by 0.07 eV per atom and volumes by 1% on average. Its competing phases and elements may have used any of our builds. Put on one zero, their energies agreed within 0.13 meV per atom in nine of ten, but about one magnetic run in fifty ended in another state."}, "notes": ["A learned potential took the relaxation's first steps, and DFT finished it. No distortion of lower symmetry was looked for, except any that an order of spins or orbitals brings, so the crystal may be unstable against one.", "The values with spin–orbit coupling rest on a further run, with no atom moved. All the others leave it out.", "The hull is built from a list of measured and predicted phases of these elements, in the same method. Most of those were relaxed by a learned potential and then loosely by DFT, which in a few left the potential's cell as it was.", "In our tests the cohesive energies of 22 transition metals missed by 0.4 eV per atom on average, and a compound carries its elements' errors in proportion.", "Our list of phases has no other structure of this formula, so none was compared.", "In a wide-gap oxide of Ti, V, Nb, Ta, Mo or W, the gap in r²SCAN is typically 0 to 15% below the measured edge of absorption, by our tests."], "values": {"formation_energy_eV_per_atom": -2.896, "energy_above_hull_meV_per_atom": 106, "cohesive_energy_eV_per_atom": 6.57, "band_gap_eV": 3.51, "gap_is_direct": false, "least_direct_gap_eV": 3.64, "density_g_per_cm3": 7.17, "volume_Å3_per_atom": 12.42, "magnetic_order": "none", "formation_energy_with_spin_orbit_eV_per_atom": -2.894, "band_gap_with_spin_orbit_eV": 3.51, "least_direct_gap_with_spin_orbit_eV": 3.64, "dimensions_of_bonding": 3, "is_polar": false, "nearest_neighbours_Å": {"Ta–O": 1.99, "Zr–O": 2.1, "In–O": 2.21}, "neighbours": {"In": "6 O at 2.21 Å [InO₆ octahedron]", "Zr": "6 O at 2.10 Å [ZrO₆ octahedron, angles 80 to 97°]", "Ta": "6 O at 1.99 Å [TaO₆ octahedron, angles 85 to 94°]", "O": "1 Ta at 1.99 Å, 1 Zr at 2.10 Å and 1 In at 2.21 Å"}, "shortest_distances_of_other_pairs_Å": {"Zr–Ta": 3.08, "In–Zr": 3.83, "In–Ta": 3.83}, "lowest_mixture_of_other_formulas": [{"formula": "InTaO4", "space_group": "P2/c", "share_of_atoms": 0.667, "formation_energy_eV_per_atom": -2.632, "structure_is_from": "the Materials Project"}, {"formula": "ZrO2", "space_group": "P2_1/c", "share_of_atoms": 0.333, "formation_energy_eV_per_atom": -3.742, "structure_is_from": "the Materials Project"}], "energy_above_that_mixture_meV_per_atom": 106}, "structure": {"cell": {"a": 5.332, "c": 9.08}, "sites": [["In", "2b", 0, 0, 0], ["Zr", "2c", "1/3", "2/3", 0.25], ["Ta", "2d", "2/3", "1/3", 0.25], ["O", "12i", 0.0154, 0.3545, 0.6329]], "relaxed_in": "r²SCAN", "before_relaxation": {"source": "a calculated one from the Alexandria database", "space_group": "P-31c", "cell": {"a": 5.387, "c": 9.221}, "sites": [["In", "2b", 0, 0, 0], ["Zr", "2c", "1/3", "2/3", 0.25], ["Ta", "2d", "2/3", "1/3", 0.25], ["O", "12i", 0.0163, 0.3553, 0.6333]]}}, "notes_on_the_results": {"notes": ["Through its 6 O, In shares corners with 6 Zr and 6 Ta. Through its 6 O, Zr shares edges with 3 Ta, and corners with 6 In. Through its 6 O, Ta shares edges with 3 Zr, and corners with 6 In.", "The formation energy is relative to tetragonal In, ω-Zr (lower in r²SCAN than its usual form), bcc Ta and O₂ molecules.", "No moments survive from a start with parallel spins.", "The band gap is indirect, from Γ to a point near k = (0.66, −0.33, 0.46). The least direct gap lies at a point near k = (0.66, −0.33, 0.4). Here k is in the reciprocal axes of the conventional cell."]}, "run_times": {"relaxation_and_ground_state": ["The learned potential PET-MAD, first guess at the structure, which DFT may not use (18 atoms): 10 s on 4 vCPUs (AMD EPYC).", "r²SCAN single point, 3 runs (18 atoms): from 7 s (48 k-points) to 13 s (196 k-points) on 4 vCPUs (AMD EPYC), summing to 29 s.", "r²SCAN relaxation (18 atoms, 48 k-points, 6 steps): 12 s on 4 vCPUs (AMD EPYC).", "r²SCAN single point with band energies (18 atoms, 48 k-points, bands at 52 k-points): 8 s on 16 vCPUs (AMD EPYC).", "r²SCAN single point with band energies, 2 runs (18 atoms, 48 k-points): 8 s (bands at 17 k-points) and 11 s (bands at 42 k-points) on 4 vCPUs (AMD EPYC).", "r²SCAN+SOC single point with band energies (18 atoms, 48 k-points, bands at 12 k-points): 10 s on 16 vCPUs (AMD EPYC).", "Together these used 9.5 vCPU-minutes."]}}